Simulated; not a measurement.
{"formula": "CsAuBr3", "space_group": "I4/mmm", "property": "relaxed structure and ground state", "method": {"name": "optB86b-vdW", "program": "VASP 6.6.1", "in_general": "The crystal is relaxed with density functional theory in VASP, a plane-wave PAW code, using optB86b-vdW, a nonlocal van der Waals functional, with spin. DFT starts from a learned potential's guess (PET-MAD or PET-OMat) where that lies near the starting structure, and from the starting structure too where the guess goes far. A few collinear magnetic orders are tried wherever a moment survives, and the relaxation keeps the starting symmetry unless such an order lowers it. All this is at 0 K, for perfectly ordered crystals, without zero-point energy, spin–orbit coupling or a Hubbard U. VASP gives the energies, forces and stresses, and our own optimiser moves the atoms and the cell, with the stress corrected for the finite cutoff."}, "structure": {"cell": {"a": 7.7, "c": 11.308}, "sites": [["Cs", "4d", 0, 0.5, 0.25], ["Au", "2a", 0, 0, 0], ["Au", "2b", 0, 0, 0.5], ["Br", "4e", 0, 0, 0.2182], ["Br", "8h", 0.2692, 0.2692, 0]], "relaxed_in": "optB86b-vdW", "starting_structure": "a calculated one from the Materials Project", "before_relaxation": {"space_group": "I4/mmm", "cell": {"a": 7.81, "c": 11.461}, "sites": [["Cs", "4d", 0, 0.5, 0.25], ["Au", "2a", 0, 0, 0], ["Au", "2b", 0, 0, 0.5], ["Br", "4e", 0, 0, 0.2131], ["Br", "8h", 0.2746, 0.2746, 0]]}}, "values": {"volume_Å3_per_atom": 33.52, "density_g_per_cm3": 5.64, "formation_energy_eV_per_atom": -0.922, "band_gap_eV": 0.31, "least_direct_gap_eV": 0.35, "magnetic_order": "none"}, "notes_on_the_results": {"notes": ["Relaxed CsAuBr₃: space group I4/mmm, 10 atoms in the primitive cell, 33.52 Å³ per atom, 5.64 g/cm³", "Neighbours: Cs has 12 Br (4 at 3.87 and 8 at 3.93 Å) [CsBr₁₂ cuboctahedron]. Au1 has 6 Br (2 at 2.47 and 4 at 2.93 Å, the nearest two 180° apart). Au2 has 6 Br (4 at 2.51 and 2 at 3.19 Å) [AuBr₄ square]. Br1 has 2 Au at 2.47 and 3.19 Å (180° apart) and 4 Cs at 3.87 Å. Br2 has 2 Au at 2.51 and 2.93 Å (180° apart) and 4 Cs at 3.93 Å.", "Formation energy: −0.922 eV per atom, from bcc Cs (space group Im-3m), fcc Au (space group Fm-3m) and solid Br₂ (space group Cmce).", "Magnetism: no moments survive from a start with parallel spins.", "Band gap (optB86b-vdW): 0.31 eV, indirect, from a point near k = (0.4, 0, 0) to a point near k = (0.49, 0, 0.08). At their nearest, the two edges' k-points lie 0.09 Å⁻¹ apart. The least direct gap is 0.35 eV, at a point near k = (0.45, 0, 0.04). Here k is in the reciprocal axes of the conventional cell."]}, "run_times": {"this_calculation": ["VASP, optB86b-vdW single point, 3 runs (10 atoms): from 65 s (16 k-points, spin-polarised, light settings) to 3.5 min (4×4×4 k-mesh) on 16 vCPUs, summing to 6.3 min.", "The learned potential PET-OMat, finite-difference Hessian to precondition DFT's relaxation (10 atoms): 7 s on 4 vCPUs (AMD EPYC).", "VASP, optB86b-vdW relaxation (10 atoms, 3×3×3 k-mesh, 4 steps): 3.2 min on 16 vCPUs (Intel Xeon).", "VASP, optB86b-vdW single point with band energies (10 atoms, 75 k-points, bands at 137 k-points): 6.5 min on 16 vCPUs (AMD EPYC).", "Together these used 4.3 vCPU-hours."]}}